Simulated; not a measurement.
{"material": "amorphous SiO₂/largely crystalline HfO₂ with an oxide layer of 75% Mo and 25% Ta", "family": "dipole layers between amorphous silica and largely crystalline hafnia", "design": {"dopant": "Ta", "codopant": "Mo", "share": 75}, "added_cations_1e14_per_cm2": {"Mo": 5.44, "Ta": 1.81}, "method": "Learned potentials made this structure. NEP89 quenched the two films, and PET-MAD relaxed them, and then, with every mass set to 25 u, melted the middle of the stack at 5000 K, held it at 3200 K for 4.5 ps, cooled it to 1400 K in 9 ps and then to 100 K, and relaxed it. r²SCAN at 500 eV (PAW, Γ point, dipole correction) then relaxed it for up to 12 steps, towards 0.12 eV/Å. Atoms tagged 0 stayed where the potentials put them, and those tagged 2 moved as one body. The undoped stacks' and crystalline oxides' values were calculated beforehand in the DFT code, with the same PAW files. A threshold shift is the vacuum step of a blank, which is the same stack with a layer of HfO₂, less this stack's.", "check_against_measurements": "This method missed its check: for six elements, differences between mean shifts were 0.32 V off, where 0.25 was allowed and predicting no change gives 0.44. That supports a large change's direction, and not its size. The other quantities are unchecked. No measured shift was compared for Mo.", "limits": "There is no silicon channel, gate metal or fixed charge, and the layer was put at the interface by hand. The potentials have no explicit long-range electrostatics. PET-MAD's energies favour large dipoles more than r²SCAN's do, so it probably exaggerates differences between layers. The slab's free faces can set its gap. The melt's height is fixed by an assumed volume for each oxide, which the added thickness mostly repeats.", "note": "This is one small glass. Its step scatters from glass to glass by 0.6 to 1.2 V, depending on the layer, so only the mean of many is a prediction. A state's shares are as the DFT code divides it among the atoms, and another division would give other shares.", "zero_of_the_shifts": "The blank only adds HfO₂ to HfO₂, which should shift nothing, yet its vacuum step lies 0.26 ± 0.05 V from that of the stack with no layer, for an unknown cause. So the zero of these shifts is unsure by about that much, and those from the blank were mostly more negative than the measured ones.", "threshold_shift_of_all_cells_V": {"mean": -0.42, "standard_error": 0.08, "cells": 127, "mean_from_the_stack_with_no_layer": -0.156}, "r2SCAN": {"vacuum_step_hafnia_less_silica_eV": -1.186, "slab_gap_eV": 1.799, "highest_filled_state_shares": {"O": 0.94, "Si": 0.0, "Hf": 0.05, "Mo": 0.01, "Ta": 0.0}, "lowest_empty_state_shares": {"O": 0.38, "Si": 0.0, "Hf": 0.02, "Mo": 0.57, "Ta": 0.03}, "threshold_shift_V": -0.758, "largest_force_left_eV_per_angstrom": 0.295, "dopants": {"Mo": {"effective_coordination_number": 4.36, "oxygen_bond_angstrom": 1.822, "share_of_its_oxygens_on_Si": 0.04, "share_of_its_oxygens_on_Hf": 0.4}, "Ta": {"effective_coordination_number": 4.29, "oxygen_bond_angstrom": 1.886, "share_of_its_oxygens_on_Si": 0.11, "share_of_its_oxygens_on_Hf": 0.22}}, "Si_O_Si_bridges": 47, "oxygens_on_one_Si": 2, "O_O_bonds": 0}, "structure_from_the_learned_potentials": {"cell_angstrom": [10.5, 10.5, 31.0], "elements": "O O O O O Si Si O Si Si Si Si O O O O O O Si O O O Si O Si Si O Si Si O O O O O O Si O O O O Si O O O O Si Si Si O O O Si Si Si O O O O O O O Si O O O Si O O Si Si O O Hf Hf O Hf Hf O Hf O O O O O Hf O O O O Hf O O Hf Hf Hf Hf Hf O Hf O O Hf Hf O O O O O O O O Hf O O Hf O Hf O O O O O Hf O O Hf O O O O O Hf O O O O Hf O Hf O O O Hf O O O O O O O Mo O O O O Mo O O Ta Mo O O O O O Ta O Mo O O Mo O O O Mo", "tags": "1110001010101101001111000100110001011100111010110101001111011100011100002121211222111211111221211111222121112222222222212111111221222111211212221111111111111111111111111111111", "positions_angstrom": [[7.435, 0.558, 10.213], [1.195, 7.895, 9.837], [9.657, 8.662, 12.827], [3.056, 2.138, 5.495], [9.836, 2.84, 7.788], [6.588, 8.017, 8.744], [9.235, 7.181, 12.332], [6.633, 6.939, 7.54], [2.74, 8.231, 9.507], [5.746, 5.693, 7.052], [5.838, 3.457, 11.468], [9.728, 3.36, 6.233], [9.541, 9.61, 10.488], [3.954, 1.258, 13.479], [7.892, 8.933, 8.59], [3.079, 1.194, 10.993], [4.562, 0.267, 6.662], [6.863, 2.815, 7.728], [6.392, 6.528, 11.612], [1.753, 2.592, 12.334], [6.88, 2.428, 12.149], [6.459, 7.337, 10.208], [1.737, 2.535, 6.329], [1.404, 1.349, 7.405], [3.181, 6.99, 6.908], [0.511, 6.448, 10.104], [0.522, 5.616, 8.737], [4.098, 9.515, 7.529], [9.809, 10.032, 12.014], [3.961, 9.106, 13.297], [2.936, 9.624, 8.68], [5.341, 8.984, 8.418], [10.031, 4.957, 6.358], [0.786, 0.168, 12.058], [1.696, 6.51, 6.507], [1.455, 1.388, 11.222], [3.532, 8.247, 10.892], [2.436, 7.038, 13.04], [3.284, 7.019, 8.542], [5.412, 4.876, 8.414], [4.856, 10.41, 13.528], [0.576, 1.713, 9.908], [6.446, 4.931, 11.376], [1.871, 3.975, 7.097], [4.359, 3.451, 12.129], [6.883, 3.196, 6.133], [1.31, 5.898, 12.831], [3.359, 2.203, 12.308], [3.531, 8.483, 6.406], [3.78, 9.062, 17.06], [0.426, 2.668, 5.373], [3.73, 7.79, 12.42], [5.512, 3.273, 8.528], [0.095, 1.511, 8.36], [9.566, 6.775, 10.777], [7.665, 6.931, 12.54], [1.314, 5.577, 11.238], [10.251, 6.296, 13.255], [6.562, 4.777, 6.004], [6.082, 10.457, 12.462], [9.163, 1.658, 17.608], [8.532, 10.164, 9.378], [9.449, 0.382, 8.262], [4.343, 6.039, 6.328], [8.344, 2.953, 5.525], [7.253, 0.888, 11.816], [5.579, 2.795, 10.024], [5.046, 6.85, 12.442], [0.892, 5.282, 7.198], [4.426, 1.811, 6.286], [4.299, 2.592, 7.709], [5.72, 2.302, 5.438], [7.397, 1.787, 25.197], [0.141, 2.304, 21.706], [2.144, 0.644, 25.616], [7.312, 8.075, 21.468], [3.896, 1.794, 25.197], [3.892, 9.42, 19.966], [9.193, 4.912, 20.034], [2.141, 5.897, 25.624], [0.394, 3.047, 23.618], [9.144, 8.337, 25.566], [7.306, 3.947, 20.042], [7.756, 6.436, 20.32], [3.841, 2.812, 21.472], [5.649, 0.643, 25.62], [5.621, 1.644, 21.602], [6.013, 7.777, 17.93], [2.115, 9.41, 21.916], [7.44, 2.627, 21.574], [9.185, 8.712, 21.812], [0.391, 5.572, 23.81], [3.892, 7.047, 25.194], [2.348, 5.413, 20.203], [9.144, 9.705, 24.088], [5.831, 5.323, 20.331], [5.552, 0.228, 20.144], [5.683, 4.159, 22.006], [1.899, 2.728, 17.813], [1.146, 1.102, 18.605], [9.142, 5.895, 25.627], [0.393, 1.79, 25.197], [5.645, 9.708, 24.092], [5.685, 9.459, 21.904], [5.644, 5.899, 25.624], [6.921, 9.077, 19.723], [5.374, 10.321, 15.067], [2.2, 4.223, 21.888], [7.396, 0.322, 23.799], [5.643, 3.086, 25.572], [9.145, 3.082, 25.58], [2.143, 9.711, 24.088], [2.141, 8.338, 25.56], [0.393, 8.298, 23.607], [7.394, 7.044, 25.196], [0.393, 0.325, 23.802], [9.144, 4.454, 24.105], [7.403, 3.045, 23.618], [5.64, 8.34, 25.566], [4.214, 6.224, 16.287], [3.895, 8.299, 23.608], [0.219, 6.253, 20.415], [0.557, 8.038, 21.441], [5.64, 6.854, 21.736], [3.798, 1.458, 19.819], [2.139, 0.201, 20.178], [7.717, 9.508, 16.676], [7.399, 8.294, 23.61], [3.893, 5.572, 23.811], [0.478, 6.33, 16.448], [3.897, 0.325, 23.804], [5.644, 4.46, 24.102], [2.146, 3.085, 25.572], [2.132, 1.626, 21.668], [9.18, 4.214, 21.97], [6.238, 5.106, 17.938], [0.392, 7.046, 25.194], [0.847, 9.006, 16.806], [3.988, 8.067, 21.467], [9.143, 0.639, 25.618], [9.711, 2.837, 19.963], [7.396, 5.571, 23.81], [2.141, 4.458, 24.101], [3.896, 3.047, 23.615], [0.09, 0.491, 20.67], [5.628, 0.329, 18.057], [7.577, 1.167, 19.958], [3.089, 1.201, 16.752], [3.632, 3.787, 17.436], [9.382, 7.465, 18.261], [7.622, 5.185, 16.771], [2.239, 6.816, 18.25], [7.785, 6.894, 16.517], [2.342, 6.919, 21.608], [4.21, 6.734, 19.685], [0.663, 7.792, 17.922], [1.035, 8.759, 19.527], [1.446, 4.768, 13.96], [4.144, 7.47, 17.755], [4.759, 0.731, 16.577], [8.907, 4.739, 17.945], [6.372, 4.542, 15.448], [0.796, 3.357, 16.317], [4.054, 4.25, 20.06], [8.687, 0.588, 12.514], [0.204, 4.845, 15.427], [5.39, 2.322, 16.252], [9.32, 1.03, 19.168], [1.337, 4.088, 19.114], [8.97, 1.548, 22.307], [4.611, 4.394, 16.057], [8.877, 4.594, 15.296], [3.756, 3.943, 14.699], [9.037, 9.779, 18.831], [7.749, 8.498, 17.991]]}, "structure_after_r2SCAN": {"cell_angstrom": [10.5, 10.5, 31.0], "elements": "O O O O O Si Si O Si Si Si Si O O O O O O Si O O O Si O Si Si O Si Si O O O O O O Si O O O O Si O O O O Si Si Si O O O Si Si Si O O O O O O O Si O O O Si O O Si Si O O Hf Hf O Hf Hf O Hf O O O O O Hf O O O O Hf O O Hf Hf Hf Hf Hf O Hf O O Hf Hf O O O O O O O O Hf O O Hf O Hf O O O O O Hf O O Hf O O O O O Hf O O O O Hf O Hf O O O Hf O O O O O O O Mo O O O O Mo O O Ta Mo O O O O O Ta O Mo O O Mo O O O Mo", "tags": "1110001010101101001111000100110001011100111010110101001111011100011100002121211222111211111221211111222121112222222222212111111221222111211212221111111111111111111111111111111", "positions_angstrom": [[7.488, 0.577, 10.2], [1.257, 7.879, 9.894], [9.714, 8.6, 12.823], [3.056, 2.138, 5.495], [9.836, 2.84, 7.788], [6.588, 8.017, 8.744], [9.339, 7.096, 12.344], [6.633, 6.939, 7.54], [2.787, 8.237, 9.531], [5.746, 5.693, 7.052], [5.858, 3.435, 11.475], [9.728, 3.36, 6.233], [9.552, 9.56, 10.481], [4.069, 1.214, 13.561], [7.892, 8.933, 8.59], [3.141, 1.118, 11.038], [4.562, 0.267, 6.662], [6.863, 2.815, 7.728], [6.458, 6.513, 11.614], [1.815, 2.493, 12.392], [6.961, 2.441, 12.118], [6.512, 7.328, 10.209], [1.737, 2.535, 6.329], [1.404, 1.349, 7.405], [3.181, 6.99, 6.908], [0.588, 6.416, 10.12], [0.522, 5.616, 8.737], [4.098, 9.515, 7.529], [9.852, 9.971, 12.006], [4.084, 9.116, 13.353], [2.936, 9.624, 8.68], [5.341, 8.984, 8.418], [10.031, 4.957, 6.358], [0.834, 0.097, 12.028], [1.696, 6.51, 6.507], [1.512, 1.335, 11.23], [3.631, 8.298, 10.885], [2.501, 7.117, 12.989], [3.284, 7.019, 8.542], [5.412, 4.876, 8.414], [5.02, 10.392, 13.594], [0.634, 1.689, 9.907], [6.438, 4.918, 11.367], [1.871, 3.975, 7.097], [4.402, 3.377, 12.184], [6.883, 3.196, 6.133], [1.454, 5.898, 12.807], [3.426, 2.102, 12.366], [3.531, 8.483, 6.406], [4.928, 8.751, 17.221], [0.426, 2.668, 5.373], [3.826, 7.843, 12.42], [5.512, 3.273, 8.528], [0.095, 1.511, 8.36], [9.64, 6.709, 10.783], [7.76, 6.844, 12.534], [1.443, 5.544, 11.214], [10.399, 6.223, 13.219], [6.562, 4.777, 6.004], [6.14, 10.471, 12.419], [10.422, 1.367, 17.851], [8.553, 10.146, 9.38], [9.449, 0.382, 8.262], [4.343, 6.039, 6.328], [8.344, 2.953, 5.525], [7.321, 0.893, 11.803], [5.564, 2.797, 10.026], [5.13, 6.886, 12.445], [0.892, 5.282, 7.198], [4.426, 1.811, 6.286], [4.299, 2.592, 7.709], [5.72, 2.302, 5.438], [8.461, 1.275, 25.44], [1.21, 1.77, 21.988], [3.208, 0.132, 25.859], [8.376, 7.589, 21.71], [4.96, 1.282, 25.44], [4.981, 8.75, 19.987], [10.267, 4.422, 20.294], [3.205, 5.385, 25.867], [1.458, 2.535, 23.861], [10.208, 7.825, 25.809], [8.388, 3.475, 20.313], [8.821, 5.949, 20.606], [4.93, 2.262, 21.725], [6.713, 0.131, 25.863], [6.743, 1.132, 21.808], [7.031, 7.314, 18.354], [3.233, 8.919, 22.112], [8.55, 2.115, 21.811], [10.239, 8.215, 22.068], [1.455, 5.06, 24.053], [4.956, 6.535, 25.437], [3.391, 4.893, 20.491], [10.208, 9.193, 24.331], [6.872, 4.815, 20.6], [6.67, -0.256, 20.317], [6.729, 3.638, 22.251], [2.68, 2.363, 17.962], [2.14, 0.7, 18.914], [10.206, 5.383, 25.87], [1.457, 1.278, 25.44], [6.709, 9.196, 24.334], [6.699, 8.965, 22.082], [6.708, 5.387, 25.867], [8.091, 8.652, 19.961], [5.763, 10.226, 15.028], [3.239, 3.694, 22.125], [8.46, -0.19, 24.042], [6.707, 2.573, 25.814], [10.209, 2.57, 25.823], [3.207, 9.199, 24.331], [3.205, 7.826, 25.803], [1.457, 7.786, 23.85], [8.458, 6.532, 25.439], [1.457, -0.187, 24.045], [10.208, 3.942, 24.348], [8.467, 2.533, 23.861], [6.704, 7.828, 25.809], [5.263, 5.872, 16.812], [4.959, 7.787, 23.851], [1.251, 5.812, 20.687], [1.608, 7.564, 21.683], [6.703, 6.365, 21.993], [4.901, 0.835, 20.141], [3.191, -0.313, 20.397], [8.555, 9.01, 16.875], [8.463, 7.782, 23.853], [4.957, 5.059, 24.054], [1.476, 5.928, 16.711], [4.961, -0.187, 24.047], [6.708, 3.947, 24.345], [3.21, 2.573, 25.815], [3.189, 1.113, 21.887], [10.256, 3.711, 22.227], [7.237, 4.607, 18.314], [1.456, 6.534, 25.437], [1.896, 8.601, 17.047], [5.042, 7.542, 21.692], [10.207, 0.126, 25.861], [10.767, 2.343, 20.267], [8.46, 5.059, 24.053], [3.205, 3.946, 24.344], [4.96, 2.535, 23.858], [1.126, -0.038, 20.908], [6.66, -0.014, 18.206], [8.698, 0.699, 20.14], [4.002, 0.817, 17.213], [4.42, 3.389, 17.651], [10.401, 7.029, 18.52], [8.56, 4.722, 17.108], [3.27, 6.467, 18.501], [8.733, 6.445, 16.868], [3.374, 6.418, 21.877], [5.197, 6.155, 20.012], [1.686, 7.371, 18.146], [2.046, 8.33, 19.77], [1.842, 4.771, 13.891], [5.156, 7.249, 18.181], [5.624, 0.365, 16.8], [9.898, 4.257, 18.214], [7.286, 4.152, 15.792], [1.853, 2.954, 16.283], [5.084, 3.677, 20.308], [8.747, 0.553, 12.497], [1.115, 4.5, 15.618], [6.17, 2.005, 16.475], [10.462, 0.577, 19.364], [2.238, 3.733, 19.301], [10.038, 1.017, 22.579], [5.497, 4.082, 16.376], [9.812, 4.228, 15.584], [4.597, 3.947, 14.972], [10.112, 9.392, 18.824], [8.774, 8.054, 18.221]]}, "run_times": ["melt and quench of 2 cells with the learned potential PET-MAD, 64 runs (175 atoms): 2,414 to 6,155 s each on 4 vCPUs (AMD EPYC, Intel Xeon).", "r²SCAN relaxation, 128 runs (175 atoms): 132 to 1,248 s each on 16 vCPUs (AMD EPYC, Intel Xeon).", "HSE06 single point, 4 runs (175 atoms): 655 to 1,782 s each on 16 vCPUs (AMD EPYC, Intel Xeon)."]}